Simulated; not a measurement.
{"formula": "AgNb2Se4", "space_group": "P3m1", "property": "electric field gradients and quadrupole couplings", "method": {"name": "r²SCAN+rVV10", "program": "dft", "known_error": "In our tests on 74 crystals, 83 quadrupole couplings of various elements lay typically 10% from the measured ones, and within 25% four times in five, though small ones can be far off."}, "notes": ["The gradients are for atoms at rest. Vzz is the tensor's principal value of largest size. A coupling is the size of eQVzz/h, for the isotope's tabulated quadrupole moment Q (Stone, IAEA, INDC(NDS)-0833, 2021). A site's number counts its element's sites in the structure's order."], "caution": "Some of these results are doubtful; see the notes after them.", "values": {"sites": {"Ag": {"Vzz_1e21_V_per_m2": -9.81, "asymmetry": 0.0}, "Nb1": {"Vzz_1e21_V_per_m2": -2.14, "asymmetry": 0.0, "Vzz_axis": "along c", "isotope": "93Nb", "quadrupole_coupling_size_MHz": 16.5, "highest_NQR_line_MHz": 2.76}, "Nb2": {"Vzz_1e21_V_per_m2": -5.24, "asymmetry": 0.0, "Vzz_axis": "along c", "isotope": "93Nb", "quadrupole_coupling_size_MHz": 40.6, "highest_NQR_line_MHz": 6.76}, "Se1": {"Vzz_1e21_V_per_m2": -3.77, "asymmetry": 0.0}, "Se2": {"Vzz_1e21_V_per_m2": 6.18, "asymmetry": 0.0}, "Se3": {"Vzz_1e21_V_per_m2": 4.18, "asymmetry": 0.0}, "Se4": {"Vzz_1e21_V_per_m2": -5.01, "asymmetry": 0.0}}}, "structure": {"cell": {"a": 3.498, "c": 14.078}, "sites": [["Ag", "1a", 0, 0, 0], ["Nb", "1a", 0, 0, 0.2522], ["Nb", "1b", "1/3", "2/3", 0.7047], ["Se", "1a", 0, 0, 0.5895], ["Se", "1a", 0, 0, 0.8214], ["Se", "1b", "1/3", "2/3", 0.1338], ["Se", "1b", "1/3", "2/3", 0.3675]], "relaxed_in": "r²SCAN+rVV10", "starting_structure": "a calculated one, made by putting other elements into a structure from the Materials Project or the Crystallography Open Database and relaxing it with the learned potential PET-OMat"}, "ground_state": {"method": "r²SCAN+rVV10", "program": "dft", "energy_above_hull_meV_per_atom": 38, "magnetic_order": "none"}, "notes_on_the_results": {"notes": ["By Löwdin's projections, Nb1's d orbitals hold 4.20 electrons, and dxy + dx²−y² − (dxz + dyz)/2 − dz² is +0.08, with z along the axis of Vzz; Nb2's d orbitals hold 4.18 electrons, and dxy + dx²−y² − (dxz + dyz)/2 − dz² is −0.01, with z along the axis of Vzz. These counts move charge from anions to cations, so they compare only between sites with like neighbours, and to about 0.03 electron. A positive imbalance makes Vzz more positive, but uneven p orbitals, which aren't counted, often outweigh it.", "At Ag, Se1, Se2, Se3 and Se4, a coarser mesh of k-points may change the gradient by up to a quarter, or by 0.04 × 10²¹ V/m² where it is small."]}, "run_times": {"this_property": ["r²SCAN+rVV10 single point with electric field gradients, 2 runs (7 atoms): 16 s (1,620 k-points) and 23 s (3,174 k-points) on 16 vCPUs (AMD EPYC).", "r²SCAN+rVV10 single point (7 atoms, 784 k-points): 43 s on 4 vCPUs (AMD EPYC).", "Together these used 13 vCPU-minutes."]}}